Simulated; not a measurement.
{"formula": "WSeS", "space_group": "P-3m1", "property": "effective masses", "method": {"name": "r²SCAN+rVV10 without spin–orbit coupling or phonons, as the bare bands' conductivity masses, averaged over each edge's carriers at 300 K", "program": "The DFT code and BoltzTraP2 26.3.1", "known_error": "In our tests against HSE06 with spin–orbit coupling, r²SCAN's mean masses were 8% off for the electrons of 12 semiconductors and 13% off for the holes of nine, which were mostly too light."}, "notes": ["A carrier's mass is the harmonic mean over directions.", "The distance to the next band is the least at one k-point, among the states within 0.1 eV of the edge.", "Spin–orbit coupling on its heavy atoms can change the masses markedly.", "Values are capped at 50 mₑ. A heavier mass is only rough, and the interpolation's noise can make it far too light.", "The remaining notes are on the crystal's structure and ground state.", "With spin–orbit coupling a gap in r²SCAN+rVV10 is usually too narrow, so it needn't be nearer the real one than the gap without."], "caution": "Some of these results are doubtful; see the notes after them.", "structure": {"cell": {"a": 3.232, "c": 25.659}, "sites": [["W", "2d", "1/3", "2/3", 0.1207], ["W", "2d", "1/3", "2/3", 0.6293], ["Se", "2d", "1/3", "2/3", 0.3048], ["Se", "2d", "1/3", "2/3", 0.4365], ["S", "2d", "1/3", "2/3", 0.8191], ["S", "2d", "1/3", "2/3", 0.9393]], "relaxed_in": "r²SCAN+rVV10", "starting_structure": "a calculated one from the Alexandria database"}, "values": {"electron_mass_mₑ": 0.44, "electron_masses_by_direction_mₑ": {"in the ab plane": 0.29, "along c": "over 50"}, "electron_density_of_states_mass_mₑ": 1.5, "effective_density_of_conduction_states_at_300_K_per_cm3": 4.8e+19, "conduction_bottom_at": "K", "distance_to_the_next_conduction_band_eV": 0.0, "hole_mass_mₑ": 0.77, "hole_masses_by_direction_mₑ": {"in the ab plane": 0.69, "along c": 0.99}, "hole_density_of_states_mass_mₑ": 0.77, "effective_density_of_valence_states_at_300_K_per_cm3": 1.7e+19, "valence_top_at": "Γ", "distance_to_the_next_valence_band_eV": 0.0}, "ground_state": {"method": "r²SCAN+rVV10", "program": "dft", "energy_above_hull_meV_per_atom": 13, "magnetic_order": "none"}, "notes_on_the_results": {"notes": ["Electrons, whose edge lies at K: 0.29 mₑ in the ab plane and over 20000 along c, with a harmonic mean of 0.44. Their density-of-states mass, with all bands and valleys, is 1.54 mₑ. Two bands meet at the edge.", "With spin–orbit coupling the valence top is at K, so the holes' masses may differ from these.", "The remaining notes are on the crystal's structure and ground state.", "At its size, the gap in r²SCAN+rVV10 is typically 20 to 40% too narrow, by our tests, and can be under half the real one."]}, "run_times": {"this_property": ["r²SCAN+rVV10 single point with band energies, 6 runs (12 atoms, 144 k-points): from 7 s (bands at 42 k-points) to 18 s (bands at 320 k-points) on 16 vCPUs (AMD EPYC), summing to 70 s.", "r²SCAN+rVV10 single point with band energies (12 atoms, 144 k-points, bands at 1 k-point): 7 s on 4 vCPUs (AMD EPYC).", "BoltzTraP2, band interpolation and Boltzmann transport (12 atoms, 5 bands, 319 irreducible k-points): 21 s on 4 vCPUs (AMD EPYC).", "Together these used 21 vCPU-minutes."]}}